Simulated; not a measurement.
{"formula": "Zr(SeO3)2", "space_group": "P2_1/c", "property": "electronic permittivity and Born charges", "method": {"name": "HSE06 perturbation theory, with the ions held, on the structure from r²SCAN", "program": "dft", "known_error": "In our tests of HSE06 on 19 crystals without moments, the electronic permittivity was typically 2% from the measured one, and at worst 35% too low."}, "notes": ["The indices and the reflectance, at normal incidence, hold well below the gap and above the vibrations, and the polarisability is by Clausius and Mossotti's relation. A single permittivity is a mean over directions, and the single index and the reflectance follow from the mean electronic permittivity. The principal indices are listed lowest first, and the birefringence is their spread.", "Tensors have x along a and y in the plane of a and b, and a Born tensor is that of the atom at its site's listed position, with a row for each direction of the field. An element's sites are numbered in the structure's order.", "The structure's stability wasn't tested in HSE06.", "The remaining notes are on the crystal's structure and ground state.", "The gap in r²SCAN is typically 20 to 30% too narrow, by our tests."], "values": {"electronic_permittivity": 3.31, "refractive_index": 1.82, "principal_refractive_indices": [1.719, 1.855, 1.876], "birefringence": 0.157, "reflectance_below_the_gap": 0.084, "electronic_polarisability_Å3_per_formula_unit": 14.9, "electronic_permittivity_tensor": [[3.41, 0, 0.22], [0, 3.44, 0], [0.22, 0, 3.06]], "born_charges_e": [{"site": "Zr", "mean": 6.15, "tensor": [[6.57, -0.52, -0.21], [1.17, 6.24, 0.07], [0.99, 0.08, 5.66]]}, {"site": "Se", "mean": 3.18, "tensor": [[3.4, 0.14, 0.73], [-0.03, 3.54, -0.78], [0.29, -0.93, 2.6]]}, {"site": "O1", "mean": -2.02, "tensor": [[-2.68, -0.65, 1.39], [-1.25, -1.41, 0.89], [0.86, 0.3, -1.97]]}, {"site": "O2", "mean": -2.21, "tensor": [[-1.36, -0.91, -0.27], [-1.31, -3.9, -0.74], [-0.59, -1.46, -1.38]]}, {"site": "O3", "mean": -2.02, "tensor": [[-2.64, -0.79, -1.74], [-0.74, -1.35, -0.69], [-1.04, -0.41, -2.07]]}]}, "structure": {"cell": {"a": 5.002, "b": 8.705, "c": 7.029, "beta": 110.5}, "sites": [["Zr", "2a", 0, 0, 0], ["Se", "4e", 0.349, 0.1318, 0.662], ["O", "4e", 0.108, 0.0411, 0.7421], ["O", "4e", 0.2375, 0.1832, 0.156], ["O", "4e", 0.3604, 0.641, 0.6215]], "relaxed_in": "r²SCAN", "starting_structure": "a guess, made by putting other elements into another crystal's structure, and relaxing or resizing it with learned potentials"}, "ground_state": {"method": "r²SCAN", "program": "dft", "energy_above_hull_meV_per_atom": 0, "magnetic_order": "none"}, "run_times": {"this_property": ["HSE06 single point (18 atoms, 12 k-points): 15 s on 16 vCPUs (AMD EPYC).", "HSE06 DFPT permittivity and Born charges with their ground state (18 atoms, 12 k-points, further k-points of its own for the field's response): 67 s on 16 vCPUs (AMD EPYC).", "Together these used 22 vCPU-minutes."]}}